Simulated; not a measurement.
{"formula": "TaPd6Pt", "space_group": "I4/mmm", "property": "optical response and colour of a metal", "method": {"name": "r²SCAN", "program": "dft", "known_error": "In our tests on 21 metals, its reflectance near 633 nm missed the measured one by 4 percentage points in the median, but by 19 to 28 in copper, TiN and AuAl₂, and in an earlier test by 38 in VN."}, "notes": ["The spectrum is that of independent particles, without local fields or spin–orbit coupling. The free electrons' damping isn't calculated, but taken as 0.1 eV. The transitions between bands are smeared by 0.1 eV, and their lifetimes, which would smooth peaks and dips, are left out.", "A reflectance is a flat surface's at normal incidence, and the colour is that of its mirror reflection in daylight. They and ε are means over polarisations. The film is free-standing and has that mean ε, and the sunlight is AM1.5G. The sphere is far smaller than the wavelength, and a value for a range is a mean over photon energy.", "The lowest plasmon is taken as the first energy at which ε₁ rises through zero with an ε₂ under 2, or under 5 if that zero is sharp. The strongest peak of energy loss can lie far higher. Over 8 eV ε₁ often grazes zero, so the plasmon can be many eV wide, and another zero could have counted. Its energy hasn't been tested against measurement."], "structure": {"cell": {"a": 3.949, "c": 15.559}, "sites": [["Ta", "2a", 0, 0, 0], ["Pd", "4e", 0, 0, 0.2519], ["Pd", "8g", 0, 0.5, 0.1217], ["Pt", "2b", 0, 0, 0.5]], "relaxed_in": "r²SCAN", "starting_structure": "a calculated one from the Alexandria database"}, "values": {"unscreened_plasma_energy_of_free_electrons_eV": 3.79, "least_unscreened_plasma_energy_over_polarisations_eV": 3.44, "polarisation_of_plasmon_and_onset": "across c", "lowest_plasmon_eV": 22.72, "interband_onset_eV": null, "reflectance_percent": {"450 nm": 60, "550 nm": 62, "633 nm": 66, "650 nm": 67}, "permittivity_at_633_nm": {"ε1": -8.6, "ε2": 31}, "interband_ε2": {"0.5 eV": 52, "0.75 eV": 53, "1 eV": 55, "1.25 eV": 55, "1.5 eV": 44, "2 eV": 30, "3 eV": 18, "5 eV": 5.7}, "plasmonic_quality_−ε1/ε2_at_633_nm": 0.28, "colour_CIELAB": {"L*": 83, "a*": 1, "b*": 3, "C*": 3}, "sunlight_absorbed_by_an_opaque_piece_percent": 35, "daylight_through_a_10_nm_film_percent": 16, "width_of_hyperbolic_range_eV": 0.0, "absorption_of_a_small_sphere_in_water_um2_per_um3": {"400 to 700 nm": 11, "700 to 1350 nm": 2.9}, "mean_interband_ε2_from_800_to_2500_nm": 51}, "ground_state": {"method": "r²SCAN", "program": "dft", "energy_above_hull_meV_per_atom": 16, "magnetic_order": "none"}, "notes_on_the_results": {"notes": ["The free electrons' plasma energy is 3.79 eV (3.9 across c and 3.4 along c). The plasmon is given for light polarised across c, where the crystal conducts best. That polarisation's ε₁ first rises through zero at 0.55 eV, but with an ε₂ of 64 that is too damped to count as a plasmon. The lowest zero that is sharp, or has little loss, is the plasmon at 22.72 eV.", "For light polarised across c, the ε₂ of the transitions between bands is already over 1 at 0.3 eV, the lowest energy that is looked at, so no onset is given. A clear window, in which it stays under 1 just above the plasmon, is looked for only where the plasmon lies under 5 eV.", "The absorption of a small sphere of it in water has no strong, clear peak between 0.5 and 5 eV, but rises to 91 μm² per μm³ by 5 eV. The sphere's plasmon needs ε₁ near −3.5 and a small ε₂.", "From 1.20 eV to 1.63 eV, ε₁ is negative for one polarisation and positive for another. But to count as hyperbolic it has to be larger in size than ε₂ in both, and no such range is 0.05 eV wide. Within that stretch it comes nearest at 1.36 eV, where ε is −6.8 + 44i across c and 13 + 54i along c."]}, "run_times": {"this_property": ["r²SCAN single point with independent-particle optics (8 atoms, 512 k-points, 78 empty bands, k·p interpolation between the k-points): 19 min on 4 vCPUs (AMD EPYC)."]}}